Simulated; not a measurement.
{"formula": "Rh2Sn5", "space_group": "C2/c", "property": "Mössbauer parameters", "of": {"nucleus": "119Sn"}, "method": {"name": "r²SCAN", "program": "dft", "known_error": "In our tests its isomer shifts missed 27 measured ones by 0.12 mm/s on average, and its splittings were typically a quarter off, and too large for tin(II)."}, "notes": ["The parameters are for atoms at rest. Velocities are for the γ ray of 23.87 keV. The splitting has the sign of eQVzz, for the excited level's tabulated quadrupole moment Q of −132 mb (Stone, IAEA, INDC(NDS)-0833, 2021). A site's number counts its element's sites in the structure's order.", "The isomer shift is against CaSnO₃ or SnO₂, from the density at the nucleus by a straight line that is fitted to the measured shifts of 27 sites. How well it ranks similar crystals hasn't been tested.", "Spin–orbit coupling is left out, which can move the gradients at and beside Sn. In our tests it moved some heavy elements' by next to nothing, and Bi's in Bi₂Se₃ by over half.", "The remaining notes are on the crystal's structure and ground state.", "r²SCAN puts grey tin, the reference for Sn, about 0.1 eV per atom too far below white tin, the metal (against the real difference in Mehl et al., arXiv:2010.07168). So a metal's formation energy can be about 0.1 eV too high for each Sn atom, as our fit to measured intermetallics also finds, with a wide scatter. That changes its energy above the hull only where elemental Sn is a competing phase."], "structure": {"cell": {"a": 13.922, "b": 6.748, "c": 6.596, "beta": 103.31}, "sites": [["Rh", "8f", 0.1102, 0.2349, 0.0996], ["Sn", "4e", 0, 0.9445, 0.25], ["Sn", "8f", 0.0894, 0.3863, 0.464], ["Sn", "8f", 0.209, 0.1156, 0.783]], "relaxed_in": "r²SCAN", "starting_structure": "a calculated one from the Alexandria database"}, "values": {"sites": {"Sn1": {"isomer_shift_mm_per_s": 1.91, "quadrupole_splitting_mm_per_s": 0.56, "Vzz_1e21_V_per_m2": -6.25, "asymmetry": 0.7, "Vzz_axis": "at 26° to its shortest bond (to Rh)"}, "Sn2": {"isomer_shift_mm_per_s": 2.16, "quadrupole_splitting_mm_per_s": 0.97, "Vzz_1e21_V_per_m2": -11.2, "asymmetry": 0.51, "Vzz_axis": "at 40° to its shortest bond (to Rh)"}, "Sn3": {"isomer_shift_mm_per_s": 2.14, "quadrupole_splitting_mm_per_s": 0.98, "Vzz_1e21_V_per_m2": -11.5, "asymmetry": 0.41, "Vzz_axis": "towards a neighbouring Rh"}}, "mean_isomer_shift_mm_per_s": 2.11}, "ground_state": {"method": "r²SCAN", "program": "dft", "energy_above_hull_meV_per_atom": 92, "magnetic_order": "none"}, "notes_on_the_results": {"notes": ["By Löwdin's projections, Sn1's valence shell holds 1.38 s and 2.51 p electrons, of which the p orbital along the axis of Vzz holds 0.87 electrons, and the two across it 0.82 each on average; Sn2's valence shell holds 1.48 s and 2.47 p electrons, of which the p orbital along the axis of Vzz holds 0.88 electrons, and the two across it 0.79 each on average; Sn3's valence shell holds 1.47 s and 2.49 p electrons, of which the p orbital along the axis of Vzz holds 0.89 electrons, and the two across it 0.80 each on average. These counts move charge from anions to cations, so they compare only between sites with like neighbours, and to about 0.03 electron. In our tests an imbalance of under 0.2 electron followed the gradient poorly. In a few test crystals an s electron was worth about +3.6 mm/s of shift, and a p electron −0.4."]}, "run_times": {"this_property": ["r²SCAN single point with electric field gradients, 2 runs (14 atoms): 29 s (336 k-points) and 45 s (640 k-points) on 16 vCPUs (Intel Xeon).", "r²SCAN single point (14 atoms, 336 k-points): 41 s on 16 vCPUs (Intel Xeon).", "Together these used 31 vCPU-minutes."]}}